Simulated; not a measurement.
{"formula": "Tl2Ag2HgF6", "space_group": "C2/m", "property": "spin–orbit splittings at the band edges", "method": {"name": "r²SCAN with spin–orbit coupling", "program": "dft", "known_error": "In our tests on 11 semiconductors with no atom heavier than tellurium, r²SCAN's split-off energies were typically 5% under the measured ones (in Carrier and Wei, arXiv:cond-mat/0403409), while its gaps are usually too narrow, and its spin splittings have had only one test against measurement (Sakano et al., arXiv:1205.3005)."}, "notes": ["The bands, and so the gap, were made self-consistent with spin–orbit coupling, with no atom moved.", "The crystal has an inversion, which with time reversal keeps every level twofold, so no band's spins are split.", "Coordinates of k are in the reciprocal axes of the conventional cell.", "The remaining notes are on the crystal's structure and ground state.", "r²SCAN puts Cu's and Ag's filled d levels too high, so such a compound's gap is typically 1 to 2 eV too narrow, and can close."], "values": {"r²SCAN_gap_without_the_coupling_eV": 2.34, "r²SCAN_gap_with_the_coupling_eV": 2.29, "valence_top_at": "near k = (1, 0.39, −0.5)", "conduction_bottom_at": "zone-boundary point k = (1, 0, 0)", "valence_spin_splitting_meV": 0, "valence_spin_splitting_coefficient_α_eV_Å": 0, "conduction_spin_splitting_meV": 0, "conduction_spin_splitting_coefficient_α_eV_Å": 0}, "structure": {"cell": {"a": 11.861, "b": 6.046, "c": 6.037, "beta": 117.22}, "sites": [["Tl", "4i", 0.252, 0, 0.8285], ["Ag", "4i", 0.4007, 0, 0.5637], ["Hg", "2a", 0, 0, 0], ["F", "4i", 0.2178, 0, 0.2165], ["F", "8j", 0.0653, 0.2572, 0.7975]], "relaxed_in": "r²SCAN", "starting_structure": "a calculated one from the Alexandria database"}, "ground_state": {"method": "r²SCAN", "program": "dft", "energy_above_hull_meV_per_atom": 56, "magnetic_order": "none"}, "notes_on_the_results": {"notes": ["Without the coupling, neither edge is a threefold level that lies clear of the other bands, so no split-off energy is given."]}, "run_times": {"this_property": ["r²SCAN+SOC single point with band energies (11 atoms, 48 k-points, with a search for the band edges over many further k-points): 30 s on 16 vCPUs (Intel Xeon)."]}}